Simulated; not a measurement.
{"formula": "Ti3Pd4Zn2", "space_group": "C2/m", "property": "optical response and colour of a metal", "method": {"name": "r²SCAN", "program": "dft", "known_error": "In our tests on 21 metals, its reflectance near 633 nm missed the measured one by 4 percentage points in the median, but by 19 to 28 in copper, TiN and AuAl₂, and in an earlier test by 38 in VN."}, "notes": ["The spectrum is that of independent particles, without local fields or spin–orbit coupling. The free electrons' damping isn't calculated, but taken as 0.1 eV. The transitions between bands are smeared by 0.1 eV, and their lifetimes, which would smooth peaks and dips, are left out.", "A reflectance is a flat surface's at normal incidence, and the colour is that of its mirror reflection in daylight. They and ε are means over polarisations. The film is free-standing and has that mean ε, and the sunlight is AM1.5G. The sphere is far smaller than the wavelength, and a value for a range is a mean over photon energy. The dip is the lowest clear local minimum from 390 to 750 nm, and its place is only rough.", "The lowest plasmon is taken as the first energy at which ε₁ rises through zero with an ε₂ under 2, or under 5 if that zero is sharp. The strongest peak of energy loss can lie far higher. Over 8 eV ε₁ often grazes zero, so the plasmon can be many eV wide, and another zero could have counted. Its energy hasn't been tested against measurement."], "structure": {"cell": {"a": 13.257, "b": 3.173, "c": 6.864, "beta": 109.82}, "sites": [["Ti", "2a", 0, 0, 0], ["Ti", "4i", 0.1324, 0, 0.6395], ["Pd", "4i", 0.2004, 0, 0.3157], ["Pd", "4i", 0.4846, 0, 0.69], ["Zn", "4i", 0.327, 0, 0.001]], "relaxed_in": "r²SCAN", "starting_structure": "a calculated one from the Alexandria database"}, "values": {"unscreened_plasma_energy_of_free_electrons_eV": 2.29, "least_unscreened_plasma_energy_over_polarisations_eV": 1.46, "polarisation_of_plasmon_and_onset": "in the direction in which the crystal conducts best", "lowest_plasmon_eV": 11.89, "interband_onset_eV": null, "reflectance_percent": {"450 nm": 49, "550 nm": 52, "633 nm": 54, "650 nm": 54}, "permittivity_at_633_nm": {"ε1": 2.9, "ε2": 23}, "dip_in_reflectance": {"wavelength_nm": 400, "reflectance_percent": 46}, "interband_ε2": {"0.5 eV": 41, "0.75 eV": 40, "1 eV": 44, "1.25 eV": 36, "1.5 eV": 29, "2 eV": 22, "3 eV": 16, "5 eV": 9.2}, "colour_CIELAB": {"L*": 77, "a*": 1, "b*": 3, "C*": 3}, "sunlight_absorbed_by_an_opaque_piece_percent": 44, "daylight_through_a_10_nm_film_percent": 22, "width_of_hyperbolic_range_eV": 0.0, "absorption_of_a_small_sphere_in_water_um2_per_um3": {"400 to 700 nm": 13, "700 to 1350 nm": 4.0}, "mean_interband_ε2_from_800_to_2500_nm": 38}, "ground_state": {"method": "r²SCAN", "program": "dft", "energy_above_hull_meV_per_atom": 55, "magnetic_order": "none"}, "notes_on_the_results": {"notes": ["The free electrons' plasma energy is 2.29 eV (3.2 along b, 1.8 along c and 1.5 perpendicular to the bc plane). The plasmon is given for light polarised in the direction in which the crystal conducts best. That polarisation's ε₁ first rises through zero at 0.48 eV, but with an ε₂ of 38 that is too damped to count as a plasmon. The lowest zero that is sharp, or has little loss, is the plasmon at 11.89 eV.", "Up to 8 eV, the mean ε₂ of the transitions between bands has a local peak of 48 at 0.9 eV. For light polarised in the direction in which the crystal conducts best, the ε₂ of the transitions between bands is already over 1 at 0.3 eV, the lowest energy that is looked at, so no onset is given. A clear window, in which it stays under 1 just above the plasmon, is looked for only where the plasmon lies under 5 eV.", "At 633 nm, depending on the polarisation, the reflectance runs from 50 to 56%, a contrast of 5 points by the unrounded values.", "The absorption of a small sphere of it in water has no strong, clear peak between 0.5 and 5 eV, but rises to 56 μm² per μm³ by 5 eV. The sphere's plasmon needs ε₁ near −3.5 and a small ε₂.", "From 2.12 eV to 2.46 eV, ε₁ is negative for one polarisation and positive for another, and that is the widest of several such stretches. But to count as hyperbolic it has to be larger in size than ε₂ in both, and no such range is 0.05 eV wide. Within that stretch it comes nearest at 2.36 eV, where ε is −0.85 + 19i perpendicular to the ab plane and 5.0 + 19i along a."]}, "run_times": {"this_property": ["r²SCAN single point with independent-particle optics (9 atoms, 525 k-points, 144 bands, k·p interpolation between the k-points): 54 s on 16 vCPUs (Intel Xeon)."]}}